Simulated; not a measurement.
{"formula": "Tl2CdSnSe4", "space_group": "I-42m", "property": "Bader charges", "method": {"name": "r²SCAN+rVV10, with Bader's analysis of the density", "program": "our DFT code", "known_error": "In our tests on over 100 crystals, our DFT code's and VASP's mean charges of an element differed by 0.01 e in the median, and by about 0.3 e at most, in perchlorates, where our DFT code's match a calculation with all the electrons."}, "notes": ["A Bader charge is not an oxidation state: in a salt it's usually smaller, and in an alloy it also counts how the atoms share the space.", "Our own script averages the atoms' charges, and gives any maximum of the density on a bond between two like atoms of a non-metal or metalloid to those atoms.", "The values leave out spin–orbit coupling.", "The remaining notes are on the crystal's structure and ground state.", "Without spin–orbit coupling, a narrow gap in r²SCAN+rVV10 of a compound of Sb, Te, Hg or Tl can be too wide as well as too narrow.", "With spin–orbit coupling a gap in r²SCAN+rVV10 is usually too narrow, so it needn't be nearer the real one than the gap without."], "structure": {"cell": {"a": 8.045, "c": 6.885}, "sites": [["Tl", "4c", 0, 0.5, 0], ["Cd", "2a", 0, 0, 0], ["Sn", "2b", 0, 0, 0.5], ["Se", "8i", 0.1739, 0.1739, 0.2655]], "relaxed_in": "r²SCAN+rVV10", "starting_structure": "a calculated one, made by putting other elements into a structure from the Materials Project or the Crystallography Open Database and relaxing it with the learned potential PET-OMat"}, "values": {"mean_charges_e": {"Tl": 0.57, "Cd": 0.8, "Sn": 1.26, "Se": -0.8}, "mean_basin_volumes_Å3": {"Tl": 27.9, "Cd": 20.3, "Sn": 19.7, "Se": 31.8}}, "ground_state": {"method": "r²SCAN+rVV10", "program": "our DFT code", "energy_above_hull_meV_per_atom": 0, "magnetic_order": "none"}, "run_times": {"this_property": ["Our DFT code, r²SCAN+rVV10 single point with Bader charges (8 atoms, 192 k-points): 35 s on 4 vCPUs (Intel Xeon)."]}}